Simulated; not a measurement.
{"formula": "C16H10I2O2", "space_group": "C2/c", "property": "Bader charges", "method": {"name": "r²SCAN+rVV10, with Bader's analysis of the density", "program": "our DFT code", "known_error": "In our tests on over 100 crystals, our DFT code's and VASP's mean charges of an element differed by 0.01 e in the median, and by about 0.3 e at most, in perchlorates, where our DFT code's match a calculation with all the electrons."}, "notes": ["Sites are numbered by element in the order of the structure's list, and are given only where an element's atoms differ by 0.05 e or more.", "A Bader charge is not an oxidation state: in a salt it's usually smaller, and in an alloy it also counts how the atoms share the space.", "Our own script averages the atoms' charges, and gives any maximum of the density on a bond between two like atoms of a non-metal or metalloid to those atoms.", "The values leave out spin–orbit coupling.", "The remaining notes are on the crystal's structure and ground state.", "In a crystal of molecules, the gap in r²SCAN+rVV10 was typically 35 to 45% narrower than by G₀W₀ in our tests."], "structure": {"cell": {"a": 14.956, "b": 7.084, "c": 14.028, "beta": 92.09}, "sites": [["C", "8f", 0.0159, 0.0661, 0.2949], ["C", "8f", 0.027, 0.2431, 0.354], ["C", "8f", 0.1181, 0.3116, 0.377], ["C", "8f", 0.1327, 0.4254, 0.4577], ["C", "8f", 0.1889, 0.2702, 0.318], ["C", "8f", 0.2171, 0.4987, 0.4785], ["C", "8f", 0.213, 0.0397, 0.5814], ["C", "8f", 0.2271, 0.1543, 0.6612], ["H", "8f", 0.0783, 0.4535, 0.5046], ["H", "8f", 0.1471, 0.0187, 0.0654], ["H", "8f", 0.1775, 0.1828, 0.2553], ["H", "8f", 0.1722, 0.1863, 0.707], ["H", "8f", 0.2283, 0.4154, 0.0418], ["O", "8f", 0.0401, 0.3191, 0.1172], ["I", "8f", 0.0483, 0.1758, 0.8749]], "relaxed_in": "r²SCAN+rVV10", "starting_structure": "a measured one from the Crystallography Open Database"}, "values": {"mean_charges_e": {"C": 0.07, "H": 0.07, "O": -1.17, "I": 0.21}, "charges_of_unlike_sites_e": {"C1": -0.24, "C2": 1.05, "C3": -0.04, "C4": -0.05, "C5": -0.04, "C6": -0.02, "C7": -0.04, "C8": -0.03}, "mean_basin_volumes_Å3": {"C": 10.6, "H": 6.4, "O": 18.4, "I": 43.0}}, "ground_state": {"method": "r²SCAN+rVV10", "program": "our DFT code", "energy_above_hull_meV_per_atom": 271, "magnetic_order": "none"}, "notes_on_the_results": {"notes": ["The basins leave out 4% of the cell, where the density is under 0.001 electrons per bohr³.", "The remaining notes are on the crystal's structure and ground state.", "Its volume ends 6% smaller than in the measured structure from which it began. The calculation leaves out thermal and zero-point expansion."]}, "run_times": {"this_property": ["Our DFT code, r²SCAN+rVV10 single point with Bader charges (60 atoms, 72 k-points): 54 s on 16 vCPUs (Intel Xeon)."]}}